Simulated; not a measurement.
{"formula": "MnSbSe4", "space_group": "P2/m", "property": "relaxed structure and formation energy", "method": {"name": "r²SCAN+rVV10", "program": "dft", "known_error": "On layered crystals in our tests, it missed measured formation enthalpies by 0.08 eV per atom and volumes by 1.9% on average. Its competing phases and elements may have used any of our builds. Put on one zero, their energies agreed within 0.13 meV per atom in nine of ten, but about one magnetic run in fifty ended in another state."}, "notes": ["A learned potential took the relaxation's first steps, and DFT finished it. No distortion of lower symmetry was looked for, except any that an order of spins or orbitals brings, so the crystal may be unstable against one.", "The values with spin–orbit coupling rest on a further run, with no atom moved and the spins started along c. All the others leave it out.", "The hull is built from a list of measured and predicted phases of these elements, in the same method. Most of those were relaxed by a learned potential and then loosely by DFT, which in a few left the potential's cell as it was.", "In our tests the cohesive energies of 22 transition metals missed by 0.4 eV per atom on average, and a compound carries its elements' errors in proportion.", "The states at the Fermi level are averaged over about 0.1 eV.", "A label such as Se1 counts that element's sites, in the structure's order.", "Without a U, r²SCAN+rVV10 can turn an insulating sulfide or selenide with moments into a metal, as r²SCAN did GaV₄S₈ in our tests, though most such metals had no gap in HSE06 either.", "r²SCAN+rVV10 can give a metal moments that are too large, or that the real one lacks, and can choose the wrong order."], "structure": {"cell": {"a": 5.903, "b": 3.71, "c": 6.495, "beta": 91.31}, "sites": [["Mn", "1a", 0, 0, 0], ["Sb", "1f", 0, 0.5, 0.5], ["Se", "2m", 0.262, 0, 0.3093], ["Se", "2n", 0.2426, 0.5, 0.8593]], "relaxed_in": "r²SCAN+rVV10", "before_relaxation": {"source": "a calculated one from the Alexandria database", "space_group": "P2/m", "cell": {"a": 6.552, "b": 3.727, "c": 6.563, "beta": 92.19}, "sites": [["Mn", "1a", 0, 0, 0], ["Sb", "1f", 0, 0.5, 0.5], ["Se", "2m", 0.2333, 0, 0.3057], ["Se", "2n", 0.216, 0.5, 0.8661]]}}, "values": {"formation_energy_eV_per_atom": -0.426, "energy_above_hull_meV_per_atom": 37, "cohesive_energy_eV_per_atom": 3.27, "band_gap_eV": 0.0, "states_at_fermi_level_per_eV_per_atom": 0.36, "unenhanced_sommerfeld_coefficient_mJ_per_K2_per_mol_of_atoms": 0.84, "density_g_per_cm3": 5.75, "volume_Å3_per_atom": 23.7, "magnetic_order": "ferromagnetic", "kind_of_order_is_decided_in_this_method": true, "net_moment_μB_per_formula_unit": 2.72, "formation_energy_with_spin_orbit_eV_per_atom": -0.423, "band_gap_with_spin_orbit_eV": 0.0, "states_at_fermi_level_with_spin_orbit_per_eV_per_atom": 0.36, "dimensions_of_bonding": 2, "is_polar": false, "nearest_neighbours_Å": {"Mn–Se": 2.51, "Sb–Se": 2.71}, "neighbours": {"Mn": "6 Se (2 at 2.51 and 4 at 2.53 Å) [MnSe₆ octahedron, angles 86 to 94°]", "Sb": "6 Se (2 at 2.71 and 4 at 2.73 Å) [SbSe₆ octahedron, angles 84 to 96°]", "Se1": "1 Mn at 2.51 Å and 2 Sb at 2.73 Å", "Se2": "2 Mn at 2.53 Å and 1 Sb at 2.71 Å"}, "shortest_distances_of_other_pairs_Å": {"Mn–Mn": 3.71, "Sb–Sb": 3.71, "Mn–Sb": 3.74}, "lowest_mixture_of_other_formulas": [{"formula": "MnSe2", "space_group": "P-3m1", "share_of_atoms": 0.5, "formation_energy_eV_per_atom": -0.685, "structure_is_by_analogy": true}, {"formula": "SbSe2", "space_group": "C2/m", "share_of_atoms": 0.5, "formation_energy_eV_per_atom": -0.242, "structure_is_by_analogy": true}], "energy_above_that_mixture_meV_per_atom": 37}, "notes_on_the_results": {"notes": ["Through its 6 Se, Mn shares edges with 2 Mn and 4 Sb. Through its 6 Se, Sb shares edges with 4 Mn and 2 Sb.", "The strongest bonds, judged by their lengths, form layers, and the shortest contact between those is Se–Se at 3.51 Å.", "The formation energy is relative to antiferromagnetic δ-Mn (lower in r²SCAN+rVV10 than its usual form), rhombohedral Sb and trigonal Se.", "The MnSe₂ in the mixture lies 50 meV per atom below a measured form, which is in space group Pa-3 (COD 1010097).", "Another structure of this formula, one from Alexandria in space group C2/m, lies 2 meV per atom above the crystal, which counts as a tie, and has nearly the same volume."]}, "run_times": {"relaxation_and_ground_state": ["The learned potential PET-OMat, first guess at the structure, which DFT may not use (6 atoms): 7 s on 4 vCPUs (AMD EPYC).", "r²SCAN+rVV10 single point (6 atoms, 60 k-points, spin-polarised): 11 s on 4 vCPUs (AMD EPYC).", "r²SCAN+rVV10 single point, 20 runs (spin-polarised, light settings): from 6 s (6 atoms, 294 k-points) to 19 s (24 atoms, 84 k-points) on 16 vCPUs (AMD EPYC), summing to 3.4 min.", "r²SCAN+rVV10 relaxation, 8 runs (spin-polarised): from 18 s (6 atoms, 616 k-points, 6 steps) to 76 s (24 atoms, 176 k-points, 5 steps) on 16 vCPUs (AMD EPYC), summing to 5.3 min.", "r²SCAN+rVV10 single point with band energies (6 atoms, 704 k-points, bands at 428 k-points, spin-polarised): 26 s on 16 vCPUs (AMD EPYC).", "r²SCAN+rVV10 single point with density of states (6 atoms, 144 k-points, 1,152-point k-mesh for the density of states, spin-polarised): 12 s on 16 vCPUs (AMD EPYC).", "r²SCAN+rVV10+SOC single point with density of states (6 atoms, 144 k-points, 1,152-point k-mesh for the density of states): 35 s on 16 vCPUs (AMD EPYC).", "Together these used 2.7 vCPU-hours."]}}